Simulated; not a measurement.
{"series": "The resistance of the (10-15) twin boundary in WC type conductors", "what_changes": "the conductor, and with it any crystal structure and the boundary's lowest form, such as which element lies on its plane", "about": "These values are gathered from the members' own records, and the series may have further members that aren't given here. A pair of members is compared in the methods that have both. The methods disagree on it if two put it in opposite orders, each by more than any stated margin, and it's otherwise too close to tell if one is within that margin. Signs are counted likewise. A percentage is null where the mean size is within the margin. Agreement between methods doesn't show that they're right.", "quantities": [{"quantity": "the specific resistance at 300 K, in fΩ m²", "methods_and_checks": [{"for": ["MoP (WC type)", "TaN (WC type)"], "about": "Landauer transmission from plane-wave DFT, in r²SCAN, PBEsol and LAK (the meta-GGA of Lebeda, Aschebrock and Kümmel), across one flat, ordered boundary that r²SCAN relaxed from potentials' proposals. The resistance leaves out the perfect crystals' ballistic one. We found no usable measurement of the resistance of a boundary or fault in such a compound. On elemental metals' clean boundaries this method missed its lab check, as in earlier studies, since real polycrystals resisted up to several times as much."}, {"for": ["WC (WC type)"], "about": "Landauer transmission from plane-wave DFT, in r²SCAN, PBEsol, LAK (the meta-GGA of Lebeda, Aschebrock and Kümmel) and PBEsol+SOC (with spin–orbit coupling), across one flat, ordered boundary that r²SCAN relaxed from potentials' proposals. The resistance leaves out the perfect crystals' ballistic one. We found no usable measurement of the resistance of a boundary or fault in such a compound. On elemental metals' clean boundaries this method missed its lab check, as in earlier studies, since real polycrystals resisted up to several times as much."}], "members": [{"member": "MoP (WC type)", "note": "Few or none of the search's random starts led straight to this form, so a lower one may well exist. In the transmission's longer slab r²SCAN leaves a force of 0.12 eV/Å on a relaxed atom.", "r²SCAN": 1.79, "PBEsol": 1.73, "LAK": 1.85}, {"member": "TaN (WC type)", "note": "In r²SCAN, PBEsol and LAK: a crystal has few channels. In the transmission's longer slab r²SCAN leaves a force of 0.11 eV/Å on a relaxed atom.", "r²SCAN": 76.8, "PBEsol": 53.9, "LAK": 108.0}, {"member": "WC (WC type)", "note": "Few or none of the search's random starts led straight to this form, so a lower one may well exist. In LAK: a crystal has few channels. ", "r²SCAN": 14.9, "PBEsol": 13.8, "LAK": 16.4, "PBEsol+SOC": 13.2}], "agreement": {"margin": 0.02, "all methods": {"on_each_member's_sign": {"agree": 3, "disagree": 0}, "on_each_pair's_order": {"agree": 3, "disagree": 0}}, "PBEsol against r²SCAN": {"on_each_member's_sign": {"agree": 3, "disagree": 0}, "on_each_pair's_order": {"agree": 3, "disagree": 0}, "mean_difference": -8.02, "mean_absolute_difference_as_percent_of_the_mean_size": 25.7, "mean_absolute_difference_in_changes_between_members_as_percent_of_their_mean_size": 30.4}, "LAK against r²SCAN": {"on_each_member's_sign": {"agree": 3, "disagree": 0}, "on_each_pair's_order": {"agree": 3, "disagree": 0}, "mean_difference": 10.9, "mean_absolute_difference_as_percent_of_the_mean_size": 35.0, "mean_absolute_difference_in_changes_between_members_as_percent_of_their_mean_size": 41.5}}}]}